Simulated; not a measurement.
{"formula": "TaMo2B4", "space_group": "Immm", "property": "relaxed structure and formation energy", "method": {"name": "r²SCAN", "program": "dft", "known_error": "On alloys and other crystals with few anions or none in our tests, it missed measured formation enthalpies by 0.05 eV per atom and volumes by 1.5% on average. Its competing phases and elements may have used any of our builds. Put on one zero, their energies agreed within 0.13 meV per atom in nine of ten, but about one magnetic run in fifty ended in another state."}, "notes": ["A learned potential took the relaxation's first steps, and DFT finished it. No distortion of lower symmetry was looked for, except any that an order of spins or orbitals brings, so the crystal may be unstable against one.", "The values with spin–orbit coupling rest on a further run, with no atom moved. All the others leave it out.", "The hull is built from a list of measured and predicted phases of these elements, in the same method. Most of those were relaxed by a learned potential and then loosely by DFT, which in a few left the potential's cell as it was.", "In our tests the cohesive energies of 22 transition metals missed by 0.4 eV per atom on average, and a compound carries its elements' errors in proportion.", "The states at the Fermi level are averaged over about 0.1 eV.", "A label such as B1 counts that element's sites, in the structure's order.", "The formation energy is relative to bcc Ta, bcc Mo and α-rhombohedral B.", "Our list of phases has no other structure of this formula, so none was compared."], "structure": {"cell": {"a": 3.086, "b": 3.192, "c": 13.914}, "sites": [["Ta", "2a", 0, 0, 0], ["Mo", "4j", 0.5, 0, 0.1853], ["B", "4i", 0, 0, 0.4344], ["B", "4j", 0.5, 0, 0.3658]], "relaxed_in": "r²SCAN", "before_relaxation": {"source": "a calculated one, made by putting other elements into a structure from the Materials Project or the Crystallography Open Database and relaxing it with the learned potential PET-OMat", "space_group": "Immm", "cell": {"a": 3.101, "b": 3.234, "c": 13.837}, "sites": [["Ta", "2a", 0, 0, 0], ["Mo", "4j", 0.5, 0, 0.1857], ["B", "4i", 0, 0, 0.4341], ["B", "4j", 0.5, 0, 0.3645]]}}, "values": {"formation_energy_eV_per_atom": -0.603, "energy_above_hull_meV_per_atom": 17, "cohesive_energy_eV_per_atom": 6.89, "band_gap_eV": 0.0, "states_at_fermi_level_per_eV_per_atom": 0.33, "unenhanced_sommerfeld_coefficient_mJ_per_K2_per_mol_of_atoms": 0.79, "density_g_per_cm3": 10.08, "volume_Å3_per_atom": 9.79, "magnetic_order": "none", "formation_energy_with_spin_orbit_eV_per_atom": -0.599, "band_gap_with_spin_orbit_eV": 0.0, "states_at_fermi_level_with_spin_orbit_per_eV_per_atom": 0.33, "dimensions_of_bonding": 3, "is_polar": false, "nearest_neighbours_Å": {"B–B": 1.81, "Mo–B": 2.31, "Ta–B": 2.4}, "neighbours": {"Ta": "12 B (8 at 2.40 and 4 at 2.46 Å), 4 Mo at 3.00 Å and 4 Ta (2 at 3.09 and 2 at 3.19 Å)", "Mo": "7 B (2 at 2.31, 4 at 2.33 and 1 at 2.51 Å), 8 Mo (4 at 2.86, 2 at 3.09 and 2 at 3.19 Å) and 2 Ta at 3.00 Å", "B1": "3 B (2 at 1.81 and 1 at 1.83 Å), 2 Mo at 2.31 Å and 4 Ta at 2.40 Å", "B2": "2 B at 1.81 Å (117° apart), 5 Mo (4 at 2.33 and 1 at 2.51 Å) and 2 Ta at 2.46 Å"}, "lowest_mixture_of_other_formulas": [{"formula": "MoB", "space_group": "I4_1/amd", "share_of_atoms": 0.49, "formation_energy_eV_per_atom": -0.525, "structure_is_from": "the Materials Project"}, {"formula": "Ta5B12", "space_group": "R-3m", "share_of_atoms": 0.347, "formation_energy_eV_per_atom": -0.711, "structure_is_from": "our own calculations"}, {"formula": "TaMoB2", "space_group": "Amm2", "share_of_atoms": 0.163, "formation_energy_eV_per_atom": -0.71, "structure_is_from": "the Materials Project"}], "energy_above_that_mixture_meV_per_atom": 17}, "notes_on_the_results": {"notes": ["The relaxed crystal is itself among the listed phases, one from Alexandria.", "No lower state came from starting with parallel or opposed spins."]}, "run_times": {"relaxation_and_ground_state": ["The learned potential PET-MAD, first guess at the structure, which DFT may not use (7 atoms): 17 s on 4 vCPUs (AMD EPYC).", "r²SCAN single point, 9 runs: from 6 s (7 atoms, 512 k-points, light settings) to 21 s (14 atoms, 256 k-points, spin-polarised, light settings) on 4 vCPUs (AMD EPYC), summing to 99 s.", "r²SCAN single point, 3 runs (14 atoms, spin-polarised, light settings): from 8 s to 10 s (both of those: 288 k-points) on 16 vCPUs (AMD EPYC), summing to 28 s.", "r²SCAN relaxation, 2 runs (7 atoms): 8 s (1,280 k-points, 4 steps) and 10 s (576 k-points, 7 steps) on 16 vCPUs (AMD EPYC).", "r²SCAN single point with band energies (7 atoms, 675 k-points, bands at 512 k-points): 8 s on 16 vCPUs (AMD EPYC).", "r²SCAN single point with density of states (7 atoms, 405 k-points, 3,240-point k-mesh for the density of states): 4 s on 16 vCPUs (AMD EPYC).", "r²SCAN+SOC single point with density of states (7 atoms, 405 k-points, 3,240-point k-mesh for the density of states): 10 s on 16 vCPUs (AMD EPYC).", "Together these used 26 vCPU-minutes."]}}